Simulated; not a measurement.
{"formula": "C16H10FNOS", "space_group": "P-1", "property": "effective masses", "method": {"name": "r²SCAN+rVV10 without spin–orbit coupling or phonons, as the bare bands' conductivity masses, averaged over each edge's carriers at 300 K", "program": "The DFT code and BoltzTraP2 26.3.1"}, "notes": ["A carrier's mass is the harmonic mean over directions.", "The distance to the next band is the least at one k-point, among the states within 0.1 eV of the edge.", "Coordinates of k are in the reciprocal axes of the conventional cell.", "The remaining notes are on the crystal's structure and ground state.", "In a crystal of molecules, the gap in r²SCAN+rVV10 was typically 35 to 45% narrower than by G₀W₀ in our tests."], "structure": {"cell": {"a": 8.699, "b": 8.951, "c": 9.411, "alpha": 86.97, "beta": 75.43, "gamma": 66.29}, "sites": [["C", "2i", 0.033, 0.0985, 0.3017], ["C", "2i", 0.047, 0.1681, 0.4249], ["C", "2i", 0.0978, 0.6784, 0.5063], ["C", "2i", 0.1038, 0.6107, 0.3676], ["C", "2i", 0.1625, 0.9532, 0.2339], ["C", "2i", 0.1947, 0.0897, 0.4785], ["C", "2i", 0.2113, 0.5331, 0.0406], ["C", "2i", 0.2137, 0.481, 0.9035], ["C", "2i", 0.2458, 0.4824, 0.2937], ["C", "2i", 0.2565, 0.3166, 0.879], ["C", "2i", 0.2546, 0.4214, 0.1488], ["C", "2i", 0.2985, 0.2022, 0.983], ["C", "2i", 0.2994, 0.2558, 0.1181], ["C", "2i", 0.3086, 0.8753, 0.2882], ["C", "2i", 0.3251, 0.9444, 0.4097], ["C", "2i", 0.427, 0.7365, 0.7665], ["H", "2i", -0.0045, 0.662, 0.3181], ["H", "2i", 0.0814, 0.8411, 0.7394], ["H", "2i", 0.1509, 0.9023, 0.1372], ["H", "2i", 0.2092, 0.1401, 0.5737], ["H", "2i", 0.1791, 0.6611, 0.0624], ["H", "2i", 0.1846, 0.5641, 0.8166], ["H", "2i", 0.3282, 0.0753, 0.958], ["H", "2i", 0.3319, 0.1685, 0.2012], ["H", "2i", 0.4091, 0.7605, 0.2363], ["H", "2i", 0.4393, 0.8843, 0.4513], ["O", "2i", 0.2191, 0.6068, 0.5651], ["N", "2i", 0.3087, 0.8316, 0.849], ["S", "2i", 0.4244, 0.3958, 0.3745], ["F", "2i", 0.2603, 0.2642, 0.7456]], "relaxed_in": "r²SCAN+rVV10", "starting_structure": "a measured one from the Crystallography Open Database"}, "values": {"electron_mass_mₑ": 3.3, "electron_masses_by_direction_mₑ": {"at 6° from b": 1.4, "at 8° from the normal to the bc plane": 6.9, "at 7° from c": 16}, "electron_density_of_states_mass_mₑ": 5.0, "effective_density_of_conduction_states_at_300_K_per_cm3": 2.8e+20, "conduction_bottom_at": "near k = (0.09, 0.49, −0.22)", "distance_to_the_next_conduction_band_eV": 0.26, "hole_mass_mₑ": 5.2, "hole_masses_by_direction_mₑ": {"at 6° from b": 2.4, "at 8° from the normal to the ab plane": 10, "at 8° from the normal to the bc plane": 17}, "hole_density_of_states_mass_mₑ": 4.9, "effective_density_of_valence_states_at_300_K_per_cm3": 2.7e+20, "valence_top_at": "zone-boundary point k = (0, 0, 0.5)", "distance_to_the_next_valence_band_eV": 0.16}, "ground_state": {"method": "r²SCAN+rVV10", "program": "dft", "energy_above_hull_meV_per_atom": 300, "magnetic_order": "none"}, "notes_on_the_results": {"notes": ["The remaining notes are on the crystal's structure and ground state.", "Its volume ends 9% smaller than in the measured structure from which it began. The calculation leaves out thermal and zero-point expansion."], "on_the_method": {"known_error": "We have no test on crystals of molecules or on bands as narrow as its electrons' and holes', whose masses depend strongly on the functional, and whose real carriers often hop as small polarons."}}, "run_times": {"this_property": ["r²SCAN+rVV10 single point with band energies, 6 runs (60 atoms, 18 k-points): from 7 s (bands at 1 k-point) to 57 s (bands at 320 k-points) on 16 vCPUs, summing to 3.3 min.", "BoltzTraP2, band interpolation and Boltzmann transport (60 atoms, 7 bands, 492 irreducible k-points): 5 s on 4 vCPUs (Intel Xeon).", "Together these used 53 vCPU-minutes."]}}